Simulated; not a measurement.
{"formula": "ZnSnAsP", "space_group": "R3m", "property": "lattice thermal conductivity", "of": {"temperature_K": 300}, "method": {"name": "the phonons' Boltzmann equation with three-phonon, four-phonon and isotope scattering, and wave-like tunnelling between branches, on forces from r²SCAN", "program": "The DFT code, phono3py 4.13 and FourPhonon 1.3, with our own scripts for the force constants", "known_error": "In our test of r²SCAN near 300 K on 44 crystals that are bonded in three dimensions, it lay typically 13% above single crystals' measured values and 50% above polycrystals', and one in ten was off by a factor of 2."}, "notes": ["As and P are ordered here on sites with like surroundings, over which a real sample may mix them at random. The conductivity is the ordered model's. Scattering by disorder is left out, so the disordered alloy's may be several times lower, above all where it mixes unlike masses.", "The conductivity is a mean over directions, for the perfect lattice as it is at 0 K, whether or not that survives to this temperature.", "The force constants were fitted to the forces in 150 randomly displaced supercells, without the long-range forces of Born charges, for which the crystal's gap in r²SCAN is too narrow.", "The strongest bonds set the cubic forces' share, which says little of a loosely held atom.", "The carriers' medians are weighted by the heat that each mode carries, and that of the free path needn't be the product of the other two. These medians follow whichever modes still carry the heat, so more scattering can raise them.", "The carriers' speed along a direction is only its part that way, and the figures that name no direction are of the mean.", "Branches are counted from the lowest at each wavevector.", "The phonons' mesh has 3,249 wavevectors, and a listed mode's share of the heat is that of all its equivalent wavevectors together. The modes nearest Γ also stand for the longer waves that the mesh misses, so their shares, and those of the lowest frequencies, depend on the mesh. The four-phonon rates are sampled at random, so the lifetime and share of a mode that is scattered mostly that way can be far off.", "The grains' walls are taken to scatter every phonon. The values by axis within one grain include tunnelling.", "Wavevectors q are in the reciprocal axes of the conventional cell.", "The values leave out spin–orbit coupling."], "caution": "The crystal's structure or ground state is in some doubt; see the notes after the results.", "values": {"conductivity_W_per_m_K": 20, "conductivity_by_axis_W_per_m_K": {"a": 26, "b": 26, "c": 9.6}, "isotopically_pure_conductivity_W_per_m_K": 22, "conductivity_in_100_nm_grains_W_per_m_K": 7.4, "conductivity_by_axis_within_one_100_nm_grain_W_per_m_K": {"a": 9.2, "b": 9.2, "c": 3.9}, "frequency_below_which_heat_is_carried_in_100_nm_grains_cm-1": {"50%": 65, "90%": 105}, "percent_of_heat_by_the_lowest_three_branches_in_100_nm_grains": 69, "lattice_thermal_diffusivity_mm2_per_s": 13, "isochoric_heat_capacity_MJ_per_m3_K": 1.6, "heat_carriers": {"median_free_path_nm": 280, "median_speed_km_per_s": 2.3, "median_lifetime_ps": 110, "percent_of_heat_capacity_that_carries_half_the_heat": 1.1}, "heat_carriers_along_the_best_direction": {"median_speed_km_per_s": 1.9, "median_lifetime_ps": 120, "percent_of_heat_capacity_that_carries_half_the_heat": 0.68}, "heat_carriers_along_the_worst_direction": {"median_speed_km_per_s": 1.3, "median_lifetime_ps": 88, "percent_of_heat_capacity_that_carries_half_the_heat": 0.65}, "frequency_below_which_heat_is_carried_cm-1": {"50%": 45, "90%": 88}, "percent_of_heat_by_frequency_cm-1": {"0 to 20": 8, "20 to 30": 20, "30 to 40": 15, "40 to 50": 18, "50 to 60": 9, "60 to 70": 9, "70 to 80": 6, "80 to 90": 5, "90 to 100": 4, "over 100": 5}, "percent_of_heat_by_branch": {"1": 30, "2": 31, "3": 25, "4": 7, "5": 5, "6": 2, "7 to 12": 1}, "modes_that_carry_the_most_heat": [{"branch": 3, "at": "q = (1/19, 0, 0)", "equivalent_wavevectors": 6, "frequency_cm-1": 25, "speed_km_per_s": 4.9, "lifetime_ps": 490, "percent_of_heat": 7.9}, {"branch": 2, "at": "q = (1/19, 0, 0)", "equivalent_wavevectors": 6, "frequency_cm-1": 14, "speed_km_per_s": 2.8, "lifetime_ps": 440, "percent_of_heat": 2.3}, {"branch": 1, "at": "q = (1/19, 0, 0)", "equivalent_wavevectors": 6, "frequency_cm-1": 11, "speed_km_per_s": 2.4, "lifetime_ps": 530, "percent_of_heat": 2.0}, {"branch": 3, "at": "q = (1/19, 1/19, 0)", "equivalent_wavevectors": 6, "frequency_cm-1": 42, "speed_km_per_s": 4.4, "lifetime_ps": 190, "percent_of_heat": 2.0}, {"branch": 3, "at": "q = (1/19, 1/19, 1/3)", "equivalent_wavevectors": 12, "frequency_cm-1": 47, "speed_km_per_s": 4.2, "lifetime_ps": 110, "percent_of_heat": 1.9}, {"branch": 2, "at": "q = (1/19, 1/19, 0)", "equivalent_wavevectors": 6, "frequency_cm-1": 26, "speed_km_per_s": 2.9, "lifetime_ps": 410, "percent_of_heat": 1.8}, {"branch": 1, "at": "q = (0, 1/19, 1/3)", "equivalent_wavevectors": 6, "frequency_cm-1": 16, "speed_km_per_s": 2.2, "lifetime_ps": 600, "percent_of_heat": 1.8}, {"branch": 3, "at": "q = (2/19, 0, 0)", "equivalent_wavevectors": 6, "frequency_cm-1": 49, "speed_km_per_s": 4.4, "lifetime_ps": 180, "percent_of_heat": 1.8}], "heat_capacity_weighted_anharmonic_linewidth_percent_of_frequency": 0.84, "cubic_forces_at_classical_thermal_displacements_percent_of_harmonic": 17, "four_phonon_percent_of_heat_carrying_phonons_scattering": 15, "tunnelling_percent_of_conductivity": 0}, "measured": ["Measured on ZnSnPAs (alloy, I-42d): thermal conductivity 2.3 W/(m K) (300 K, flash thermal diffusivity)."], "structure": {"cell": {"a": 4.062, "c": 20.121}, "sites": [["Zn", "3a", 0, 0, 0], ["Sn", "3a", 0, 0, 0.4767], ["As", "3a", 0, 0, 0.8699], ["P", "3a", 0, 0, 0.3538]], "relaxed_in": "r²SCAN", "starting_structure": "a calculated one from the Alexandria database"}, "ground_state": {"method": "r²SCAN", "program": "dft", "energy_above_hull_meV_per_atom": 39, "magnetic_order": "none"}, "notes_on_the_results": {"notes": ["The conductivity would be 20% higher without four-phonon scattering, and 1% lower in the relaxation-time approximation.", "Our own correction for the longest sound waves, which phono3py's mesh samples poorly, gives 9% of the conductivity.", "By the fitted force constants, the lowest optical mode at Γ is 58 cm⁻¹, moving the atoms mostly perpendicular to c, with 48% of its kinetic energy on Zn, 21% on Sn, 19% on P and 12% on As; and the lowest mode of the waves that double the cell, at q = (0, 0, 3/2), is 37 cm⁻¹, moving the atoms mostly perpendicular to c, with 56% of its kinetic energy on Sn and 31% on As. Under 40 cm⁻¹ the fit can be off by tens of cm⁻¹, and can hide a weak instability. A mode can be low because its atoms are heavy, so these shares needn't show which atom is held most loosely.", "A separate calculation of its harmonic spectrum, by frozen waves, found no imaginary mode at its own wavevectors.", "The remaining notes are on the crystal's structure and ground state.", "In r²SCAN, a gap as narrow as this crystal's is often half the real one, or less."]}, "run_times": {"this_property": ["Drawing of randomly displaced supercells: 2 s on 4 vCPUs (AMD EPYC).", "r²SCAN single point, 138 runs: from 10 s (16 atoms, 54 k-points) to 46 s (32 atoms, 75 k-points) on 16 vCPUs (AMD EPYC), summing to 40 min.", "r²SCAN single point, 16 runs (16 atoms): from 18 s (3×3×3 k-mesh) to 33 s (48 k-points) on 4 vCPUs (AMD EPYC), summing to 6.9 min.", "phono3py and FourPhonon, phonon Boltzmann transport with three-phonon scattering and randomly sampled four-phonon processes, after a fit of force constants to given forces (4 atoms, 3,249 three-phonon q-points): 3.6 min on 16 vCPUs (AMD EPYC).", "Together these used 12 vCPU-hours."]}}